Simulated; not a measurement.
{"series": "Mo on Si's site in different crystals, at a charge of 0, as a scatterer of heat", "what_changes": "the host, in order of its own conductivity", "about": "These values are gathered from the members' own records, and the series may have further members that aren't given here. A pair of members is compared in the methods that have both. The methods disagree on it if two put it in opposite orders, each by more than any stated margin, and it's otherwise too close to tell if one is within that margin. Signs are counted likewise. A percentage is null where the mean size is within the margin. Agreement between methods doesn't show that they're right.", "quantities": [{"quantity": "the thermal resistivity that 1e20 defects per cm³ add at 300 K, in m K/kW", "methods_and_checks": ["Each value is from VASP's force constants in that method, our T-matrix for one defect, and phono3py's Boltzmann equation, with our own sum over the three lowest branches. HSE06 and PBEsol take part of their force constants from r²SCAN, so the three aren't independent. Scattering by free carriers is left out, and for dopants that give them the measured added resistivity is typically four times r²SCAN's. For other impurities r²SCAN's is typically off by a factor of 1.6, either way. Both missed our pass mark of 1.5. Defects nearly always lower the conductivity, so the tally of signs says little here."], "members": [{"member": "Si", "r²SCAN": 8.49, "HSE06": 8.39, "PBEsol": 10.3}, {"member": "4H-SiC", "note": "It's at 2a (0, 0, 0).", "r²SCAN": 3.84, "HSE06": 3.81, "PBEsol": 4.31}, {"member": "3C-SiC", "r²SCAN": 2.99, "HSE06": 2.97, "PBEsol": 3.31}], "agreement": {"all methods": {"on_each_member's_sign": {"agree": 3, "disagree": 0}, "on_each_pair's_order": {"agree": 3, "disagree": 0}}, "HSE06 against r²SCAN": {"on_each_member's_sign": {"agree": 3, "disagree": 0}, "on_each_pair's_order": {"agree": 3, "disagree": 0}, "mean_difference": -0.05, "mean_absolute_difference_as_percent_of_the_mean_size": 1.0, "mean_absolute_difference_in_changes_between_members_as_percent_of_their_mean_size": 1.5}, "PBEsol against r²SCAN": {"on_each_member's_sign": {"agree": 3, "disagree": 0}, "on_each_pair's_order": {"agree": 3, "disagree": 0}, "mean_difference": 0.867, "mean_absolute_difference_as_percent_of_the_mean_size": 17.0, "mean_absolute_difference_in_changes_between_members_as_percent_of_their_mean_size": 27.1}}}, {"quantity": "the fall in the conductivity, as a mean over directions, at 300 K with 1e20 defects per cm³, in per cent", "methods_and_checks": ["Each value is from VASP's force constants in that method, our T-matrix for one defect, and phono3py's Boltzmann equation, with our own sum over the three lowest branches. HSE06 and PBEsol take part of their force constants from r²SCAN, so the three aren't independent. Scattering by free carriers is left out, and for dopants that give them the measured added resistivity is typically four times r²SCAN's. For other impurities r²SCAN's is typically off by a factor of 1.6, either way. Both missed our pass mark of 1.5. Defects nearly always lower the conductivity, so the tally of signs says little here."], "members": [{"member": "Si", "r²SCAN": 57.4, "HSE06": 58.4, "PBEsol": 56.6}, {"member": "4H-SiC", "note": "It's at 2a (0, 0, 0).", "r²SCAN": 61.3, "HSE06": 63.4, "PBEsol": 64.1}, {"member": "3C-SiC", "r²SCAN": 58.8, "HSE06": 60.6, "PBEsol": 60.5}], "agreement": {"margin": 1.0, "all methods": {"on_each_member's_sign": {"agree": 3, "disagree": 0}, "on_each_pair's_order": {"agree": 3, "disagree": 0}}, "HSE06 against r²SCAN": {"on_each_member's_sign": {"agree": 3, "disagree": 0}, "on_each_pair's_order": {"agree": 3, "disagree": 0}, "mean_difference": 1.63, "mean_absolute_difference_as_percent_of_the_mean_size": 2.8, "mean_absolute_difference_in_changes_between_members_as_percent_of_their_mean_size": 28.2}, "PBEsol against r²SCAN": {"on_each_member's_sign": {"agree": 3, "disagree": 0}, "on_each_pair's_order": {"agree": 3, "disagree": 0}, "mean_difference": 1.23, "mean_absolute_difference_as_percent_of_the_mean_size": 3.0, "mean_absolute_difference_in_changes_between_members_as_percent_of_their_mean_size": 92.3}}}, {"quantity": "the guest's mean stiffness against being moved alone, as a change in per cent from that of the atom that it replaces", "methods_and_checks": ["Each value is from VASP's force constants in that method, our T-matrix for one defect, and phono3py's Boltzmann equation, with our own sum over the three lowest branches. HSE06 and PBEsol take part of their force constants from r²SCAN, so the three aren't independent. Scattering by free carriers is left out, and for dopants that give them the measured added resistivity is typically four times r²SCAN's. For other impurities r²SCAN's is typically off by a factor of 1.6, either way. Both missed our pass mark of 1.5."], "members": [{"member": "Si", "r²SCAN": -1.0, "HSE06": -6.0, "PBEsol": 2.0}, {"member": "4H-SiC", "note": "It's at 2a (0, 0, 0).", "r²SCAN": -15.0, "HSE06": -16.0, "PBEsol": -17.0}, {"member": "3C-SiC", "r²SCAN": -18.0, "HSE06": -20.0, "PBEsol": -22.0}], "agreement": {"margin": 2.0, "all methods": {"on_each_member's_sign": {"agree": 2, "disagree": 0, "too_close_to_tell": 1}, "on_each_pair's_order": {"agree": 3, "disagree": 0}}, "HSE06 against r²SCAN": {"on_each_member's_sign": {"agree": 2, "disagree": 0, "too_close_to_tell": 1}, "on_each_pair's_order": {"agree": 3, "disagree": 0}, "mean_difference": -2.67, "mean_absolute_difference_as_percent_of_the_mean_size": 23.5, "mean_absolute_difference_in_changes_between_members_as_percent_of_their_mean_size": 23.5}, "PBEsol against r²SCAN": {"on_each_member's_sign": {"agree": 2, "disagree": 0, "too_close_to_tell": 1}, "on_each_pair's_order": {"agree": 3, "disagree": 0}, "mean_difference": -1.0, "mean_absolute_difference_as_percent_of_the_mean_size": 26.5, "mean_absolute_difference_in_changes_between_members_as_percent_of_their_mean_size": 41.2}}}]}